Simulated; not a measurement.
{"formula": "MgHfIrPt", "space_group": "F-43m", "property": "Mössbauer parameters", "of": {"nucleus": "193Ir"}, "method": {"name": "r²SCAN", "program": "dft", "known_error": "In our tests its isomer shifts missed 7 measured ones by 0.12 mm/s on average, of a range of 2.5, but none was in an alloy."}, "notes": ["The parameters are for atoms at rest. They are calculated with harder PAW data than usual. Velocities are for the γ ray of 73 keV.", "The isomer shift is against Ir metal, from the density at the nucleus by a straight line that is fitted to the measured shifts of 7 sites. So few sites make the known error itself unsure, and five of them are complex ions, which we calculated in salts of our own choice.", "The values leave out spin–orbit coupling."], "values": {"sites": {"Ir": {"isomer_shift_mm_per_s": 1.14, "quadrupole_splitting_mm_per_s": 0}}}, "structure": {"cell": {"a": 6.417}, "sites": [["Mg", "4a", 0, 0, 0], ["Hf", "4b", 0.5, 0.5, 0.5], ["Ir", "4c", 0.25, 0.25, 0.25], ["Pt", "4d", 0.75, 0.75, 0.75]], "relaxed_in": "r²SCAN", "starting_structure": "a calculated one from the Alexandria database"}, "ground_state": {"method": "r²SCAN", "program": "dft", "energy_above_hull_meV_per_atom": 47, "magnetic_order": "none"}, "notes_on_the_results": {"notes": ["By Löwdin's projections, Ir's d orbitals hold 8.25 electrons. These counts move charge from anions to cations, so they compare only between sites with like neighbours, and to about 0.03 electron."]}, "run_times": {"this_property": ["r²SCAN single point with electric field gradients, 2 runs (4 atoms, 800 eV cutoff): 99 s (18×18×18 k-mesh) and 2.5 min (25×25×25 k-mesh) on 4 vCPUs (Intel Xeon).", "r²SCAN single point (4 atoms, 15×15×15 k-mesh): 27 s on 4 vCPUs (Intel Xeon).", "Together these used 18 vCPU-minutes."]}}